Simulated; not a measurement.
{"material": "amorphous SiO₂/largely crystalline HfO₂ with an oxide layer of 50% La and 50% Zr, at 3.6×10¹⁴ cations/cm²", "family": "thinner and thicker dipole layers between amorphous silica and largely crystalline hafnia", "design": {"dopant": "La", "codopant": "Zr", "share": 50, "cations": 4}, "added_cations_1e14_per_cm2": {"La": 1.81, "Zr": 1.81}, "method": "Learned potentials made this structure. NEP89 quenched the two films, and PET-MAD relaxed them, and then, with every mass set to 25 u, melted the middle of the stack at 5000 K, held it at 3200 K for 4.5 ps, cooled it to 1400 K in 9 ps and then to 100 K, and relaxed it. r²SCAN at 500 eV (PAW, Γ point, dipole correction) then relaxed it for up to 12 steps, towards 0.12 eV/Å. Atoms tagged 0 stayed where the potentials put them, and those tagged 2 moved as one body. The undoped stacks' and crystalline oxides' values were calculated beforehand in the DFT code, with the same PAW files. A threshold shift is the vacuum step of a blank, which is the same stack with a layer of HfO₂, less this stack's. The blank's layer has as many cations as this one. What HSE06 adds to the blank is taken from a blank with eight. No cell was tested for whether bonds still join the silica to the hafnia.", "check_against_measurements": "At this dose the method failed its check. With La, Al and Y, mean shifts from the blank were 0.165 V off, where predicting no shift gives 0.166, though the three came out in the measured order. From the stack with no layer, which wasn't the check's zero, they were 0.05 V off. The measured values were interpolated or scaled from other doses, and the other elements and quantities are unchecked at this one. Measured with La alone, in other stacks: −55 mV for each 10¹⁴/cm² (Suarez-Segovia et al., IEEE Electron Device Letters), and −0.35 V from a cap of unknown dose (Sato et al., VLSI Symposium 2008). No measured shift was compared for Zr.", "limits": "There is no silicon channel, gate metal or fixed charge, and the layer was put at the interface by hand. The potentials have no explicit long-range electrostatics. PET-MAD's energies favour large dipoles more than r²SCAN's do, so it probably exaggerates differences between layers. The slab's free faces can set its gap. The melt's height is fixed by an assumed volume for each oxide, which the added thickness mostly repeats.", "note": "This is one small glass. Its step scatters from glass to glass by 0.6 to 1.2 V, depending on the layer, so only the mean of many is a prediction. A state's shares are as the DFT code divides it among the atoms, and another division would give other shares.", "zero_of_the_shifts": "The blank only adds HfO₂ to HfO₂, which should shift nothing, yet its vacuum step lies 0.21 ± 0.05 V from that of the stack with no layer, for an unknown cause. So the zero of these shifts is unsure by about that much, and those from the blank were mostly more negative than the measured ones.", "threshold_shift_of_all_cells_V": {"mean": -0.257, "standard_error": 0.071, "cells": 127, "mean_from_the_stack_with_no_layer": -0.046}, "r2SCAN": {"vacuum_step_hafnia_less_silica_eV": -1.609, "slab_gap_eV": 3.879, "highest_filled_state_shares": {"O": 0.95, "Si": 0.01, "Hf": 0.02, "Zr": 0.0, "La": 0.01}, "lowest_empty_state_shares": {"O": 0.39, "Si": 0.0, "Hf": 0.61, "Zr": 0.0, "La": 0.0}, "threshold_shift_V": 0.254, "largest_force_left_eV_per_angstrom": 0.08, "dopants": {"La": {"effective_coordination_number": 3.6, "oxygen_bond_angstrom": 2.32, "share_of_its_oxygens_on_Si": 0.43, "share_of_its_oxygens_on_Hf": 0.57}, "Zr": {"effective_coordination_number": 4.95, "oxygen_bond_angstrom": 2.061, "share_of_its_oxygens_on_Si": 0.64, "share_of_its_oxygens_on_Hf": 0.27}}, "Si_O_Si_bridges": 43, "oxygens_on_one_Si": 10, "O_O_bonds": 0}, "structure_from_the_learned_potentials": {"cell_angstrom": [10.5, 10.5, 28.0], "elements": "O O O O O O Si Si O Si Si O Si Si O O O Si O O O O O Si O Si O O O O O O Si O O Si Si Si O Si O O O O Si O O O Si O O Si Si Si O Si O O O Si O Si O O O Si O O O Si O O O Hf O Hf O O Hf O O O O O Hf Hf O O O O O O Hf O Hf O O O O Hf O O O O O O Hf Hf Hf Hf O O Hf O O O Hf Hf O O O Hf O O O Hf Hf Hf O Hf O O O Hf Hf O O Hf O O O O O Hf Zr O O O La O La Zr O O O", "tags": "01001011010111000000111110000110010111011001010100001110001000111111111121122112221212221211211211112221111212112222212221212222212112111211211111111111111", "positions_angstrom": [[6.141, 8.973, 7.308], [10.081, 3.166, 12.456], [9.391, 1.949, 9.068], [10.166, 5.298, 6.262], [0.751, 7.624, 9.797], [6.963, 2.756, 8.42], [8.346, 3.202, 9.156], [8.901, 9.065, 14.804], [1.742, 6.793, 5.49], [4.111, 8.639, 10.434], [8.683, 5.002, 6.868], [8.652, 0.406, 11.149], [8.531, 3.444, 12.224], [3.155, 8.374, 14.219], [5.403, 3.307, 6.462], [3.148, 7.397, 7.666], [1.824, 9.548, 7.991], [3.17, 6.574, 6.262], [3.683, 3.306, 8.44], [4.172, 9.455, 9.057], [5.423, 9.083, 11.218], [7.742, 2.16, 12.927], [8.968, 7.002, 11.15], [3.354, 3.404, 10.039], [4.247, 7.051, 10.171], [0.199, 6.823, 6.012], [8.494, 9.266, 6.584], [4.538, 7.1, 5.533], [6.724, 8.22, 5.012], [3.536, 2.269, 11.201], [2.426, 4.398, 12.806], [7.877, 6.436, 6.646], [0.592, 8.653, 8.578], [0.844, 6.115, 11.863], [10.077, 9.801, 9.061], [9.016, 0.41, 9.561], [0.063, 7.34, 11.228], [5.927, 8.834, 12.718], [7.638, 0.006, 8.822], [7.632, 6.383, 11.803], [4.688, 8.645, 13.716], [3.407, 5.007, 6.514], [8.854, 4.558, 8.441], [0.502, 5.581, 14.355], [5.357, 8.448, 5.951], [8.086, 5.012, 12.742], [4.016, 9.436, 6.293], [2.163, 9.571, 13.656], [8.147, 7.855, 5.802], [7.968, 3.675, 6.182], [6.979, 1.038, 6.475], [7.304, 10.127, 7.295], [1.574, 9.658, 12.122], [5.174, 5.759, 9.92], [6.697, 10.24, 12.983], [4.506, 4.257, 7.429], [0.11, 7.644, 7.414], [5.345, 5.358, 8.342], [2.756, 9.012, 11.21], [3.329, 9.028, 7.741], [9.567, 7.525, 5.034], [6.842, 2.643, 6.81], [8.04, 3.496, 10.698], [8.948, 7.486, 14.44], [9.11, 10.367, 13.716], [8.06, 0.545, 12.656], [4.416, 4.531, 10.644], [3.164, 8.517, 15.811], [6.628, 5.949, 10.616], [1.633, 5.74, 13.24], [0.27, 8.686, 12.094], [1.76, 3.642, 10.154], [10.41, 3.62, 22.986], [3.582, 9.357, 17.545], [9.391, 5.808, 16.963], [10.408, 10.31, 21.46], [5.158, 9.192, 21.173], [6.98, 5.707, 18.986], [4.994, 6.604, 18.839], [5.158, 6.47, 20.974], [5.159, 3.941, 21.164], [6.906, 3.621, 22.983], [3.539, 3.961, 15.321], [8.658, 9.196, 21.168], [5.136, 1.536, 18.83], [6.908, 5.059, 21.454], [10.411, 6.426, 22.925], [10.406, 1.177, 22.937], [8.554, 3.456, 17.78], [1.657, 9.191, 21.169], [10.414, 5.265, 19.336], [1.647, 2.532, 17.015], [1.657, 7.718, 22.557], [3.182, 7.746, 18.687], [3.408, 3.915, 17.223], [8.659, 3.946, 21.171], [7.478, 9.332, 15.537], [3.425, 5.28, 19.372], [8.668, 0.478, 17.426], [8.539, 1.781, 18.96], [5.166, 1.22, 20.976], [8.658, 6.473, 20.971], [3.405, 8.866, 22.988], [5.24, 2.799, 17.115], [5.504, 8.265, 17.855], [1.641, 10.342, 17.39], [6.913, 9.678, 17.399], [1.658, 2.472, 22.562], [8.89, 6.568, 18.755], [5.158, 7.72, 22.56], [2.686, 6.934, 13.651], [7.292, 4.659, 15.536], [10.41, 5.057, 21.454], [3.409, 6.424, 22.929], [1.663, 6.468, 20.971], [10.406, 8.868, 22.984], [3.408, 10.305, 21.459], [10.176, 9.478, 17.742], [6.907, 6.427, 22.928], [6.908, 8.869, 22.986], [8.659, 1.225, 20.976], [1.694, 1.366, 18.821], [1.66, 3.938, 21.167], [1.72, 5.171, 17.33], [3.409, 3.618, 22.984], [3.409, 5.056, 21.454], [8.657, 7.723, 22.556], [5.16, 2.473, 22.558], [3.411, 1.176, 22.929], [6.691, 4.154, 17.335], [1.654, 1.218, 20.979], [0.236, 7.749, 18.602], [6.858, 0.155, 19.286], [6.908, 10.311, 21.461], [0.023, 3.909, 17.389], [10.444, 0.064, 19.393], [8.357, 8.383, 18.113], [8.659, 2.472, 22.563], [3.444, 0.037, 19.313], [0.006, 2.533, 18.96], [6.913, 1.178, 22.936], [3.368, 2.569, 18.899], [5.101, 0.201, 17.212], [1.699, 6.391, 18.892], [9.095, 5.502, 14.971], [10.202, 9.43, 15.727], [1.09, 0.611, 11.681], [4.957, 5.373, 17.319], [0.701, 1.392, 15.081], [10.024, 3.42, 15.535], [4.258, 3.181, 13.523], [1.467, 2.602, 11.856], [6.856, 7.484, 12.715], [2.303, 1.965, 13.696], [6.722, 2.744, 19.166]]}, "structure_after_r2SCAN": {"cell_angstrom": [10.5, 10.5, 28.0], "elements": "O O O O O O Si Si O Si Si O Si Si O O O Si O O O O O Si O Si O O O O O O Si O O Si Si Si O Si O O O O Si O O O Si O O Si Si Si O Si O O O Si O Si O O O Si O O O Si O O O Hf O Hf O O Hf O O O O O Hf Hf O O O O O O Hf O Hf O O O O Hf O O O O O O Hf Hf Hf Hf O O Hf O O O Hf Hf O O O Hf O O O Hf Hf Hf O Hf O O O Hf Hf O O Hf O O O O O Hf Zr O O O La O La Zr O O O", "tags": "01001011010111000000111110000110010111011001010100001110001000111111111121122112221212221211211211112221111212112222212221212222212112111211211111111111111", "positions_angstrom": [[6.141, 8.973, 7.308], [10.211, 3.248, 12.451], [9.391, 1.949, 9.068], [10.166, 5.298, 6.262], [0.83, 7.66, 9.808], [6.963, 2.756, 8.42], [8.35, 3.2, 9.161], [9.209, 9.223, 14.944], [1.742, 6.793, 5.49], [4.238, 8.665, 10.451], [8.683, 5.002, 6.868], [8.786, 0.403, 11.166], [8.648, 3.465, 12.236], [3.419, 8.461, 14.323], [5.403, 3.307, 6.462], [3.148, 7.397, 7.666], [1.824, 9.548, 7.991], [3.17, 6.574, 6.262], [3.683, 3.306, 8.44], [4.172, 9.455, 9.057], [5.576, 9.134, 11.201], [7.92, 2.158, 12.965], [9.181, 6.929, 11.237], [3.45, 3.425, 10.06], [4.394, 7.076, 10.199], [0.199, 6.823, 6.012], [8.494, 9.266, 6.584], [4.538, 7.1, 5.533], [6.724, 8.22, 5.012], [3.667, 2.285, 11.214], [2.651, 4.469, 12.885], [7.877, 6.436, 6.646], [0.592, 8.653, 8.578], [1.181, 6.249, 11.904], [10.077, 9.801, 9.061], [9.028, 0.411, 9.556], [0.251, 7.374, 11.284], [6.126, 8.845, 12.685], [7.638, 0.006, 8.822], [7.781, 6.354, 11.795], [4.911, 8.707, 13.716], [3.407, 5.007, 6.514], [8.854, 4.558, 8.441], [0.738, 5.667, 14.382], [5.357, 8.448, 5.951], [8.148, 4.996, 12.746], [4.016, 9.436, 6.293], [2.364, 9.592, 13.737], [8.147, 7.855, 5.802], [7.968, 3.675, 6.182], [6.979, 1.038, 6.475], [7.304, 10.127, 7.295], [1.75, 9.683, 12.207], [5.293, 5.771, 9.923], [6.957, 10.194, 13.006], [4.506, 4.257, 7.429], [0.11, 7.644, 7.414], [5.345, 5.358, 8.342], [2.915, 9.01, 11.292], [3.329, 9.028, 7.741], [9.567, 7.525, 5.034], [6.842, 2.643, 6.81], [8.094, 3.466, 10.722], [9.201, 7.638, 14.612], [9.37, 10.451, 13.777], [8.286, 0.553, 12.702], [4.55, 4.53, 10.649], [3.553, 8.708, 15.909], [6.775, 5.957, 10.579], [1.899, 5.836, 13.3], [0.427, 8.732, 12.144], [1.872, 3.695, 10.261], [10.864, 3.812, 23.178], [4.011, 9.512, 17.672], [9.828, 5.984, 17.136], [10.863, 10.502, 21.652], [5.613, 9.384, 21.365], [7.417, 5.887, 19.173], [5.426, 6.763, 19.01], [5.612, 6.662, 21.166], [5.614, 4.132, 21.356], [7.361, 3.813, 23.175], [3.995, 3.899, 15.416], [9.113, 9.388, 21.359], [5.566, 1.7, 19.021], [7.363, 5.251, 21.646], [10.865, 6.618, 23.117], [10.861, 1.369, 23.129], [9.002, 3.642, 18.016], [2.112, 9.382, 21.36], [10.867, 5.438, 19.519], [2.06, 2.672, 17.189], [2.112, 7.91, 22.749], [3.612, 7.898, 18.794], [3.855, 4.02, 17.307], [9.114, 4.137, 21.363], [7.825, 9.561, 15.714], [3.87, 5.481, 19.59], [9.124, 0.655, 17.614], [8.989, 1.949, 19.154], [5.62, 1.411, 21.168], [9.113, 6.665, 21.163], [3.86, 9.058, 23.18], [5.693, 2.954, 17.334], [5.93, 8.429, 18.025], [2.054, 10.492, 17.545], [7.337, 9.847, 17.595], [2.113, 2.663, 22.754], [9.345, 6.745, 18.934], [5.612, 7.912, 22.752], [2.949, 6.984, 13.837], [7.698, 4.792, 15.761], [10.865, 5.249, 21.646], [3.863, 6.616, 23.121], [2.117, 6.66, 21.163], [10.861, 9.06, 23.176], [3.863, 10.497, 21.651], [10.609, 9.634, 17.907], [7.362, 6.619, 23.12], [7.363, 9.061, 23.178], [9.114, 1.417, 21.168], [2.133, 1.519, 18.998], [2.115, 4.13, 21.359], [2.188, 5.317, 17.509], [3.864, 3.81, 23.176], [3.864, 5.248, 21.646], [9.112, 7.915, 22.748], [5.614, 2.665, 22.75], [3.865, 1.368, 23.121], [7.127, 4.313, 17.574], [2.109, 1.41, 21.171], [0.676, 7.905, 18.757], [7.308, 0.325, 19.477], [7.363, 10.503, 21.653], [0.47, 4.074, 17.579], [10.888, 0.214, 19.572], [8.79, 8.547, 18.279], [9.113, 2.664, 22.755], [3.881, 0.191, 19.48], [0.461, 2.701, 19.16], [7.367, 1.37, 23.128], [3.794, 2.737, 19.054], [5.524, 0.366, 17.395], [2.151, 6.542, 19.074], [9.421, 5.666, 15.174], [10.517, 9.598, 15.866], [1.284, 0.646, 11.768], [5.366, 5.518, 17.5], [1.013, 1.517, 15.309], [10.415, 3.563, 15.757], [4.486, 3.208, 13.443], [1.61, 2.639, 11.953], [7.019, 7.476, 12.691], [2.476, 2.046, 13.76], [7.161, 2.907, 19.376]]}, "run_times": ["melt and quench of 2 cells with the learned potential PET-MAD, 64 runs (155 atoms): 3,767 to 5,596 s each on 4 vCPUs (AMD EPYC, Intel Xeon).", "r²SCAN relaxation, 128 runs (155 atoms): 109 to 782 s each on 16 vCPUs (AMD EPYC, Intel Xeon).", "HSE06 single point, 3 runs (155 atoms): 532 to 714 s each on 16 vCPUs (AMD EPYC, Intel Xeon)."]}